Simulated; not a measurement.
{"formula": "YF3", "space_group": "P6_3/m", "property": "point defect", "of": {"defect": "interstitial H"}, "method": {"name": "HSE06 supercell at one k-point, with the atoms held where r²SCAN left them after a search in PBEsol, and corrected for its size", "program": "VASP 6.6.1, with our DFT code for the band gap and the permittivities, and pydefect 0.10.1 for the correction", "known_error": "Hydrogen's levels were 0.09 eV from measured ones on average in eight semiconductors, though in wide gaps it came out deep where a shallow state is also seen."}, "notes": ["Charges from +1 to −1 were calculated, in a supercell of 72 atoms whose images lie 10.2 Å apart. There, at one mean-value k-point, away from Γ, VASP relaxed ten defect structures with PBEsol, and then, with r²SCAN, the best at each charge that the defect held. A relaxation stops, often at its first step in the second functional, once it is predicted to gain under 4 meV more in the first or 8 meV in the second, and that gain is counted. One that runs out of steps may have up to 50 meV left. The size correction (after Kumagai and Oba) uses a static permittivity of 6.4 to 9.0 by axis.", "Only the nearest neighbours are listed, so longer bonds may be left out.", "The remaining notes are on the crystal's structure and ground state.", "The gap of a halide in r²SCAN is typically 25 to 35% too narrow, by our tests."], "caution": "Some of these results are doubtful; see the notes after them.", "structure": {"cell": {"a": 5.872, "c": 3.576}, "sites": [["Y", "2c", "1/3", "2/3", 0.25], ["F", "6h", 0.4053, 0.0855, 0.25]], "relaxed_in": "r²SCAN", "starting_structure": "a calculated one from the Open Quantum Materials Database"}, "values": {"host_band_gap_eV": 10.43, "stable_charges": [1, 0, -1], "transition_levels": [{"charges": "+1/0", "above_valence_band_eV": 6.84, "below_conduction_band_eV": 3.6}, {"charges": "0/-1", "above_valence_band_eV": 7.28, "below_conduction_band_eV": 3.15}]}, "ground_state": {"method": "r²SCAN", "program": "our DFT code", "energy_above_hull_meV_per_atom": 18, "magnetic_order": "none"}, "notes_on_the_results": {"notes": ["VASP then ran HSE06 on four of the defect's structures and on the perfect cell, with the atoms held. Those are the states that were stable in r²SCAN or might become so, and the hybrid hasn't tested any other charge. The valence-band top is the perfect cell's highest level, moved by r²SCAN's step from its k-point to the true top, and the gap of 10.4 eV is HSE06's by our DFT code.", "As the Fermi level rises through the gap, the defect's charge goes from +1 to 0, then −1. (+1/0) lies 6.84 eV above the valence-band top and 3.60 eV below the conduction-band bottom. (0/−1) lies 7.28 eV above the valence-band top and 3.15 eV below the conduction-band bottom.", "Counting from the valence-band top, the study from r²SCAN's energies, in the same gap, has (+1/0) at 6.60 eV; (0/−1) at 7.33 eV.", "At a charge of +1, it has 2 F at 1.11 to 1.22 Å. At a charge of 0, with one unpaired electron and 83% of the atoms' spin on one H, it has 3 F at 2.23 Å. At a charge of −1, it has 3 Y at 2.03 to 2.15 Å and 5 F at 2.03 to 2.42 Å, and one F atom has moved 1.3 Å away from it.", "In r²SCAN the lowest state at a charge of −1 came from the proton's own structure, and lies 0.23 eV below the best from the other starting structures.", "HSE06 often makes so wide a gap too narrow, by a few tenths of an eV or, in the widest, by over 2 eV, so levels may lie further from one edge or both than is given, and one just inside the true gap may be missed.", "The remaining notes are on the crystal's structure and ground state.", "The crystal lies 18 meV per atom above another structure of this formula, a measured one (COD 4124705) in space group Pnma."]}, "run_times": {"this_property": ["Our DFT code, r²SCAN single point (8 atoms, 112 k-points): 5 s on 4 vCPUs (AMD EPYC).", "Our DFT code, HSE06 single point with band energies (8 atoms, 96 k-points, bands at 1 k-point): 14 s on 16 vCPUs (AMD EPYC).", "Our DFT code, r²SCAN single point with band energies (8 atoms, 200 k-points, bands at 4 k-points): 6 s on 4 vCPUs (AMD EPYC).", "Our DFT code, r²SCAN DFPT Γ-point phonons, permittivity and Born charges with their ground state (8 atoms, 112 k-points, further k-points of its own for the field's response): 13 s on 16 vCPUs (AMD EPYC).", "pydefect, finite-size charge corrections, 14 runs: 2 to 4 s each on 4 vCPUs, summing to 35 s.", "Its runs, timed or not, include those on the perfect crystal, and the semilocal search for the defect's structures."]}}